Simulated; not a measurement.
{"formula": "Na3MnNp2Se6", "space_group": "C2/m", "property": "refractive index and optical absorption", "method": {"name": "r²SCAN+rVV10 by independent particles, moved to HSE06's gap, without excitons, local fields, phonons or spin–orbit coupling", "program": "dft", "known_error": "We have no test on magnets, and in our tests on 54 other crystals with direct gaps over 1.2 eV, it missed the refractive index measured below the gap by 3% on average."}, "notes": ["Spin–orbit coupling, which is left out, splits a partly filled f shell, and may change the gap and this spectrum markedly.", "HSE06 can hold up moments and open a false gap in a compound that is really a metal, as many with one d electron or a mixed valence are.", "The onsets share the error of HSE06's gap. We have no test on such magnets, and in our tests on four magnetic dioxides of actinides HSE06 missed the measured gap by 0.3 eV on average.", "Coordinates of k are in the reciprocal axes of the conventional cell.", "The remaining notes are on the crystal's structure and ground state.", "A partly filled 5f shell has several states in r²SCAN, and a calculation can end in one that is up to 0.1 eV per atom above the lowest, with another gap and another ranking of the magnetic orders.", "The ground state's moments on neptunium are the spins alone, without the orbital moments that spin–orbit coupling brings. The real moments on neptunium, and their order, may be quite different, or they may vanish.", "r²SCAN puts the filled 5f levels of neptunium too high and the empty ones too low, so the real gap may be much wider than r²SCAN's.", "r²SCAN+rVV10 can choose the wrong magnetic order, or give one to a crystal that really has none."], "caution": "Some of these results are doubtful; see the notes after them.", "values": {"refractive_index_at_long_wavelengths": 2.63, "electronic_permittivity": 6.93, "refractive_index_at_589_nm": 2.2, "refractive_index_at_589_nm_by_polarisation": {"along b": 2.13, "along a": 2.14, "perpendicular to the ab plane": 2.34}, "birefringence_at_long_wavelengths": 0.459, "birefringence_at_589_nm": 0.206, "abbe_number": null, "onset_of_direct_absorption_at_1_per_μm_eV": 1.56, "onset_above_band_gap_eV": 0.09, "onset_of_direct_absorption_at_10_per_μm_eV": 1.6, "direct_absorption_at_589_nm_per_μm": 3.2, "efficiency_of_an_ideal_solar_cell_0.5_μm_thick_by_direct_absorption_percent": 28.9}, "structure": {"cell": {"a": 7.095, "b": 12.293, "c": 7.24, "beta": 109.08}, "sites": [["Na", "2a", 0, 0, 0], ["Na", "4g", 0, 0.3327, 0], ["Mn", "2d", 0, 0.5, 0.5], ["Np", "4h", 0, 0.1666, 0.5], ["Se", "4i", 0.2532, 0, 0.7297], ["Se", "8j", 0.2387, 0.3381, 0.7303]], "relaxed_in": "r²SCAN+rVV10", "starting_structure": "a calculated one from the Alexandria database"}, "ground_state": {"method": "r²SCAN+rVV10", "program": "dft", "energy_above_hull_meV_per_atom": 0, "magnetic_order": "ferromagnetic", "kind_of_order_is_decided_in_this_method": false}, "notes_on_the_results": {"notes": ["Every transition is moved up by 0.94 eV, which makes the least direct gap 1.56 eV, as in HSE06. The band gap in HSE06 is 1.46 eV, and without phonons nothing is absorbed between the two.", "The transition across r²SCAN+rVV10's least direct gap, at a point near k = (0.33, 1, 0.05), is weak: its Kane energy 2|p|²/m is 0.09 eV, as a mean over polarisations. The first transition at that point whose mean Kane energy is 1 eV or more lies 2.81 eV higher. But absorption is strong just above that gap, so the transition across the least direct gap doesn't describe the edge.", "Some polarisation reaches 1 per μm at 1.56 eV, and at 1.74 eV all of them do, a spread of 0.18 eV. The first polarisation lies at 3° from a and the last perpendicular to the ab plane, 87° apart.", "Up to 9 eV, the mean ε₂, smoothed by 0.1 eV, has 5 peaks, of which the lowest in energy and the most prominent are 6.4 at 1.7 eV, 3.3 at 3.6 eV, 6.4 at 4.6 eV and 7.0 at 7.9 eV.", "Light of 589 nm lies above the direct gap, so the index there is the real part of a complex one, which we haven't tested and which can change fast with the wavelength. The mean index rises by 0.6342 from 656 to 486 nm, for an Abbe number of 1.9, which doesn't count, since the crystal absorbs at or near those wavelengths.", "Sunlight (AM1.5G) offers 30.3 mA/cm² above the band gap of 1.46 eV, of which a film 500 nm thick on a mirror, with no reflection at its front, absorbs 26.9 by direct transitions. With only the radiative loss of a perfect absorber with that gap, a film's efficiency would be 28.9%. That is as uncertain as the absorption near the edge.", "The shift exceeds the gap that it corrects, so the strength of the absorption near the edge is uncertain. Where that absorption is strong, the index is uncertain too, even at long wavelengths. In a magnet one shift for all transitions is crude, and those within an ion's own shell, which colour many such crystals, are missing. Its magnetic order, with its orbitals, has less symmetry than the given structure, and so adds to any difference between polarisations. Domains, or warmth, would average that part out. With Np, spin–orbit coupling could lower the edge by anything from almost nothing to about 1.2 eV, and no value from this spectrum is corrected for that. If p, d or f levels of Np form a band edge, spin–orbit coupling mixes them, which can brighten a weak or forbidden transition, though not one that parity forbids, and can shrink the spread between polarisations. r²SCAN+rVV10 misplaces the f levels of Np, so the transitions from or to them are unreliable.", "The remaining notes are on the crystal's structure and ground state.", "The magnetic order is undecided, since the lowest states are too close to rank with confidence.", "The gap depends on the order: in r²SCAN+rVV10 and on the same k-points, another state, with a net moment of 2.0 μB per formula unit, has a gap that is 0.07 eV narrower.", "A distortion to a lower symmetry shifts atoms by up to 0.04 Å, which is averaged out in the structure that is given."]}, "run_times": {"this_property": ["HSE06 single point with band energies, with its SCF unconverged (12 atoms, 3×3×3 k-mesh, bands at 10 k-points, spin-polarised): 95 s on 16 vCPUs (Intel Xeon).", "HSE06 single point with band energies, 2 runs (12 atoms, 3×3×3 k-mesh, bands at 10 k-points, spin-polarised): 16 to 25 min each on 16 vCPUs.", "PBEsol+U single point, with its SCF unconverged (12 atoms, 8 k-points, spin-polarised): 1.7 min on 4 vCPUs (Intel Xeon).", "PBEsol+U single point, 2 runs (12 atoms, 8 k-points, spin-polarised): 26 s to 2.2 min each on 4 vCPUs (Intel Xeon).", "PBEsol+U search for the lowest filling of the orbitals (12 atoms, 8 k-points, spin-polarised, light settings): 29 s on 4 vCPUs (AMD EPYC).", "r²SCAN+rVV10 single point with independent-particle optics, 2 runs (12 atoms, 180 k-points, spin-polarised): 5.2 min (1 k-point for the optics, 48 empty bands) and 23 min (84 empty bands, k·p interpolation between the k-points) on 16 vCPUs (Intel Xeon).", "Together these used 19 vCPU-hours."]}}